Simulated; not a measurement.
{"material": "AlN with Ca on 16.7% of the cation sites and Si on 16.7% of the cation sites, as a (0001) film at -3% biaxial strain", "series": ["AlN with 8 X on cation sites and 8 Si on cation sites, in a cell of 48 formula units, as a film at -3% strain: the element X changes", "AlN with 8 Ca on cation sites and 8 X on cation sites, in a cell of 48 formula units, as a film at -3% strain: the element X changes", "AlN with n Ca on cation sites and n Si on cation sites, in a cell of 48 formula units, as a film at -3% strain: the number n changes", "AlN with 8 Ca on cation sites and 8 Si on cation sites, in a cell of 48 formula units, as a film: the strain changes"], "method": "Plane-wave PAW DFT in our DFT code, with static nuclei, in a neutral periodic cell of 48 formula units, Al32Ca8Si8N48. Structures were searched with the learned potential PET-MAD, which also proposed the steps, and relaxed on r²SCAN+rVV10's forces at the k-point (¼, ¼, ¼). Values in r²SCAN, PBEsol and LDA are each relaxed again in that functional, on its own lattice, and HSE06's are single points on the r²SCAN+rVV10 structures. Energies, gaps and charges are taken on four k-points that include Γ, after a search for lower electronic states, which also tries spin in the main method, and in the others if the gap is narrow. A gap is between the last filled and the first empty level there, a defect's included. The smooth cutoff is centred at 570 eV, or 510 eV in HSE06. The film is a bulk cell with no surfaces, whose plane is held at this strain from the same composition's stress-free wurtzite phase (positive is tensile). Its height is free. The cations are in one fixed quasi-random arrangement. Coordinations are Hoppe's effective ones, with their weighted bond lengths. The layered structure is the wurtzite's own cell, relaxed with each column's mean buckling held at zero, so it needn't be a minimum. Two cells' levels are lined up by the mean electrostatic potential at their N atoms. There is no vibrational, surface or interface energy.", "known_errors": ["The checks against measurements give mean differences, for r²SCAN+rVV10 unless another method is named. Our marks were set beforehand. A value's is in brackets, and changes between compositions or stresses have to be within 50% of their size, with 80% going the right way.", "The lattice constant a, against AlScN and GaScN films: 0.8% off on 13 values (mark 1%); the changes are 31% off; 9 of 9 go the right way. This met our marks.", "The ratio c/a, against AlScN, AlBN, GaScN and ZnMgO films: 0.9% off on 20 values (mark 1.5%); the changes are 33% off; 12 of 12 go the right way. This met our marks.", "The HSE06 gap, against AlScN, AlBN, AlYN and ZnMgO films: 12% off on 13 values (mark 10%); the changes are 39% off; 7 of 8 go the right way. This missed our marks.", "The dopant's share past which rock salt is lower than wurtzite, against where it first appears in films: 33% off on 4 values (mark 25%). This missed our marks. It's 49% against 35 to 40% in AlScN, 37% against 58% in ZnMgO, and 19% against 30% in AlCrN.", "Other dopants weren't checked, nor the effects of vacancies or strain.", "VASP's r²SCAN+rVV10 differs by 1% on 7 energies (of 339 meV per formula unit on average).", "In undoped crystals, on 33 energies (of 350 meV per formula unit on average), the differences from the RPA are 3% for r²SCAN+rVV10, 5% for r²SCAN, 9% for PBEsol, 6% for LDA and 4% for HSE06.", "A doped cell's stress-free phases are searched twice, the second time harder. So a lower form may remain.", "Another quasi-random arrangement of the dopants changed 36 energies between phases by 5% on average, and 27 meV per formula unit at most."], "changes": {"from": "AlN with Ca on 16.7% of the cation sites and Si on 16.7% of the cation sites, as a (0001) film at 0% biaxial strain", "the wurtzite phase's gap, in eV": {"r²SCAN+rVV10": 0.19, "r²SCAN": 0.18, "PBEsol": 0.17, "LDA": 0.17, "HSE06": 0.18, "methods_agree_on_the_sign": "yes"}, "the wurtzite phase's last filled and first empty levels, in eV": {"HSE06": [0.01, 0.2]}}, "phases": {"wurtzite": {"search": "PET-MAD relaxed 17 starts, of which 17 kept this phase, and r²SCAN+rVV10 refined 1.", "r²SCAN+rVV10": {"a_A": 3.085, "c_A": 5.179, "c_over_a": 1.679, "mean_u": 0.3745, "least_and_most_buckling_of_a_column_A": [0.27, 0.82], "volume_per_cation_site_A3": 21.34, "by_element": {"Al": {"coordination": 3.8, "bond_A": 1.869, "bader_charge_e": 2.5}, "Ca": {"coordination": 4.0, "bond_A": 2.227, "bader_charge_e": 1.41}, "Si": {"coordination": 3.8, "bond_A": 1.754, "bader_charge_e": 3.15}, "N": {"coordination": 3.3, "bond_A": 1.846, "bader_charge_e": -2.42}}, "mean_stress_in_the_plane_GPa": -12.4}, "r²SCAN": {"a_A": 3.09, "c_A": 5.186}, "PBEsol": {"a_A": 3.092, "c_A": 5.186}, "LDA": {"a_A": 3.067, "c_A": 5.143}, "gap_eV": {"r²SCAN+rVV10": 3.1, "r²SCAN": 3.1, "PBEsol": 2.53, "LDA": 2.74, "HSE06": 3.86}}, "layered hexagonal (held flat)": {"not_found": "In r²SCAN+rVV10 it distorted past our own limit of 0.40 Å rms. It ended 0.59 Å rms from that lattice's sites. That end lies at +517.0 meV per formula unit from the wurtzite phase."}}, "r²SCAN+rVV10_structure_of_the_wurtzite_phase": {"cell_A": [[9.255, 0.0, 0.0], [0.0, 10.687, 0.0], [0.0, 0.0, 10.357]], "fractional_positions": {"Al": "0.9958 0.0014 0.9968; 0.1747 0.2465 0.0024; 0.0008 0.1558 0.2459; 0.9990 0.9990 0.4973; 0.1672 0.2565 0.5016; 0.0014 0.1687 0.7465; 0.1685 0.4207 0.7338; 0.9879 0.6657 0.2524; 0.1630 0.9133 0.2489; 0.9984 0.5018 0.5082; 0.9999 0.6658 0.7463; 0.1497 0.9065 0.7483; 0.3344 0.1574 0.2465; 0.4986 0.4189 0.2490; 0.5005 0.2584 0.4910; 0.3263 0.5009 0.0221; 0.5021 0.7287 0.0027; 0.5073 0.9157 0.2603; 0.5085 0.7494 0.4932; 0.5191 0.9029 0.7464; 0.8424 0.2551 0.9914; 0.6704 0.1672 0.2555; 0.6669 0.0040 0.4986; 0.8377 0.2484 0.4974; 0.6692 0.1762 0.7382; 0.8417 0.4169 0.7441; 0.6728 0.4943 0.0080; 0.8283 0.9158 0.2631; 0.6695 0.4987 0.4956; 0.8299 0.7529 0.5086; 0.6751 0.6626 0.7412; 0.8354 0.9300 0.7411", "Ca": "0.1558 0.4015 0.2548; 0.3336 0.9817 0.9836; 0.3302 0.0009 0.5079; 0.3402 0.1606 0.7493; 0.5118 0.4233 0.7686; 0.3391 0.6954 0.7601; 0.6501 0.0207 0.9972; 0.8192 0.7653 0.9829", "Si": "0.0018 0.4971 0.9972; 0.1600 0.7367 0.0063; 0.1499 0.7485 0.4938; 0.5033 0.2640 0.0128; 0.3323 0.6647 0.2519; 0.3285 0.5008 0.5051; 0.8329 0.4175 0.2460; 0.6693 0.6648 0.2600", "N": "0.9924 0.9894 0.1849; 0.1653 0.2152 0.1748; 0.0035 0.1663 0.4304; 0.1693 0.4287 0.4625; 0.0066 0.0071 0.6777; 0.1486 0.2603 0.6792; 0.0106 0.1698 0.9335; 0.1611 0.4187 0.9548; 0.9676 0.5080 0.1690; 0.1663 0.7387 0.1875; 0.9983 0.6633 0.4366; 0.1410 0.8930 0.4257; 0.0012 0.5035 0.6897; 0.1377 0.7543 0.6570; 0.0234 0.6459 0.9367; 0.1294 0.8788 0.9375; 0.3367 0.9861 0.2112; 0.5076 0.2499 0.1884; 0.3310 0.1962 0.4220; 0.4907 0.4333 0.4353; 0.3322 0.9555 0.7281; 0.5207 0.2501 0.6601; 0.3554 0.1917 0.9599; 0.4954 0.4208 0.9937; 0.3428 0.5154 0.2019; 0.5038 0.7352 0.2026; 0.3189 0.6669 0.4308; 0.5213 0.9060 0.4338; 0.3243 0.5058 0.6678; 0.5359 0.7507 0.6620; 0.3196 0.6652 0.9782; 0.5233 0.8710 0.9211; 0.6701 0.0023 0.2109; 0.8359 0.2624 0.1853; 0.6714 0.1738 0.4334; 0.8411 0.4163 0.4183; 0.6671 0.0083 0.6826; 0.8399 0.2531 0.6824; 0.6591 0.2191 0.9258; 0.8484 0.4237 0.9371; 0.6763 0.5042 0.2013; 0.8175 0.7471 0.2102; 0.6711 0.6610 0.4271; 0.8337 0.9167 0.4466; 0.7011 0.5083 0.6666; 0.8388 0.7563 0.6969; 0.6405 0.6335 0.9185; 0.8416 0.9537 0.9113"}}, "run_times": ["one phase's search with PET-MAD, and its r²SCAN+rVV10 relaxations in our DFT code, 2 runs (96 atoms): 177 to 257 s each on 8 vCPUs (AMD EPYC).", "one phase's r²SCAN+rVV10 relaxations in our DFT code as a clamped film, with starts and steps from PET-MAD (96 atoms): 112 s on 8 vCPUs (AMD EPYC).", "one route's r²SCAN+rVV10 relaxations and elastic bands in our DFT code, with starts and steps from PET-MAD (96 atoms): 4,785 s on 8 vCPUs (AMD EPYC 9755).", "r²SCAN+rVV10 single points in our DFT code, with a search for lower electronic states and Bader charges (96 atoms): 314 s on 8 vCPUs (AMD EPYC 9755).", "the phases, bands and saddle relaxed again in r²SCAN, in our DFT code, with steps from PET-MAD (96 atoms): 3,744 s on 8 vCPUs (AMD EPYC 9755).", "r²SCAN single points in our DFT code, with a search for lower electronic states (96 atoms): 62 s on 8 vCPUs (AMD EPYC 9755).", "the phases, bands and saddle relaxed again in PBEsol, in our DFT code, with steps from PET-MAD (96 atoms): 2,023 s on 8 vCPUs (AMD EPYC 9755).", "PBEsol single points in our DFT code, with a search for lower electronic states (96 atoms): 43 s on 8 vCPUs (AMD EPYC 9755).", "the phases, bands and saddle relaxed again in LDA, in our DFT code, with steps from PET-MAD (96 atoms): 3,048 s on 8 vCPUs (AMD EPYC 9755).", "LDA single points in our DFT code, with a search for lower electronic states (96 atoms): 33 s on 8 vCPUs (AMD EPYC 9755).", "HSE06 single points in our DFT code, with a search for lower electronic states (96 atoms): 20 s on one H100."]}